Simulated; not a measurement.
{"formula": "Cu2NiGeTe4", "space_group": "I-42m", "property": "Bader charges", "method": {"name": "r²SCAN+rVV10, with Bader's analysis of the density", "program": "our DFT code", "known_error": "In our tests on over 100 crystals, our DFT code's and VASP's mean charges of an element differed by 0.01 e in the median, and by about 0.3 e at most, in perchlorates, where our DFT code's match a calculation with all the electrons."}, "notes": ["A Bader charge is not an oxidation state: in a salt it's usually smaller, and in an alloy it also counts how the atoms share the space.", "Our own script averages the atoms' charges, and gives any maximum of the density on a bond between two like atoms of a non-metal or metalloid to those atoms.", "Electrons between the atoms, as in an electride, count as an atom's unless the density has a maximum there.", "The values leave out spin–orbit coupling."], "caution": "The crystal's structure or ground state is in some doubt; see the notes after the results.", "values": {"mean_charges_e": {"Cu": 0.18, "Ni": 0.13, "Ge": 0.38, "Te": -0.22}, "mean_basin_volumes_Å3": {"Cu": 16.4, "Ni": 16.1, "Ge": 21.4, "Te": 33.2}}, "structure": {"cell": {"a": 5.91, "c": 11.618}, "sites": [["Cu", "4d", 0, 0.5, 0.25], ["Ni", "2a", 0, 0, 0], ["Ge", "2b", 0, 0, 0.5], ["Te", "8i", 0.237, 0.237, 0.1276]], "relaxed_in": "r²SCAN+rVV10", "starting_structure": "a calculated one from the Open Quantum Materials Database"}, "ground_state": {"method": "r²SCAN+rVV10", "program": "our DFT code", "energy_above_hull_meV_per_atom": 75, "magnetic_order": "antiferromagnetic", "kind_of_order_is_decided_in_this_method": false}, "notes_on_the_results": {"notes": ["The remaining notes are on the crystal's structure and ground state.", "The magnetic order is undecided, since the lowest states are too close to rank with confidence. DFT often gives a metal weak moments that the real one lacks, so this one's may not be real."]}, "run_times": {"this_property": ["Our DFT code, r²SCAN+rVV10 single point with Bader charges (16 atoms, 216 k-points, spin-polarised): 62 s on 16 vCPUs (AMD EPYC)."]}}